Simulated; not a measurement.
{"formula": "C12H16O4", "space_group": "P-1", "property": "effective masses", "method": {"name": "r²SCAN+rVV10 without spin–orbit coupling or phonons, as the bare bands' conductivity masses, averaged over each edge's carriers at 300 K", "program": "The DFT code and BoltzTraP2 26.3.1"}, "notes": ["A carrier's mass is the harmonic mean over directions.", "The distance to the next band is the least at one k-point, among the states within 0.1 eV of the edge.", "Values are capped at 50 mₑ. A heavier mass is only rough, and the interpolation's noise can make it far too light.", "Coordinates of k are in the reciprocal axes of the conventional cell.", "The remaining notes are on the crystal's structure and ground state.", "In a crystal of molecules, the gap in r²SCAN+rVV10 was typically 35 to 45% narrower than by G₀W₀ in our tests."], "caution": "Some of these results are doubtful; see the notes after them.", "values": {"electron_mass_mₑ": 2.8, "electron_masses_by_direction_mₑ": {"at 12° from [1−11]": 1.4, "at 5° from b": 4.5, "at 7° from [10−1]": 8.5}, "electron_density_of_states_mass_mₑ": 3.3, "effective_density_of_conduction_states_at_300_K_per_cm3": 1.5e+20, "conduction_bottom_at": "Γ", "distance_to_the_next_conduction_band_eV": 0.34, "hole_mass_mₑ": 12, "hole_masses_by_direction_mₑ": {"at 18° from [1−1−1]": 8.1, "at 21° from [1−11]": 8.9, "at 14° from [11−1]": "over 50"}, "hole_density_of_states_mass_mₑ": 12, "effective_density_of_valence_states_at_300_K_per_cm3": 9.8e+20, "valence_top_at": "near k = (0.3, 0.25, 0)", "distance_to_the_next_valence_band_eV": 0.12}, "structure": {"cell": {"a": 6.317, "b": 6.485, "c": 7.579, "alpha": 70.6, "beta": 76.05, "gamma": 67.42}, "sites": [["C", "2i", 0.0562, 0.2714, 0.3885], ["C", "2i", 0.1012, 0.218, 0.5824], ["C", "2i", 0.2523, 0.6151, 0.7939], ["C", "2i", 0.2993, 0.2176, 0.6163], ["C", "2i", 0.3579, 0.1876, 0.8035], ["C", "2i", 0.4397, 0.3812, 0.806], ["H", "2i", 0.0386, 0.8038, 0.3052], ["H", "2i", 0.1095, 0.606, 0.9068], ["H", "2i", 0.213, 0.1724, 0.9146], ["H", "2i", 0.3235, 0.7421, 0.7986], ["H", "2i", 0.4306, 0.2436, 0.4966], ["H", "2i", 0.4204, 0.6021, 0.3093], ["H", "2i", 0.5024, 0.0246, 0.8343], ["H", "2i", 0.5101, 0.3325, 0.9379], ["O", "2i", 0.1663, 0.7014, 0.6135], ["O", "2i", 0.1942, 0.2967, 0.2467]], "relaxed_in": "r²SCAN+rVV10", "starting_structure": "a measured one from the Crystallography Open Database"}, "ground_state": {"method": "r²SCAN+rVV10", "program": "dft", "energy_above_hull_meV_per_atom": 183, "magnetic_order": "none"}, "notes_on_the_results": {"notes": ["Holes, whose edge lies at a point near k = (0.3, 0.25, 0): 8.13 mₑ at 18° from [1−1−1], 8.86 at 21° from [1−11] and 53 at 14° from [11−1], with a harmonic mean of 11.8. Their density-of-states mass, with all bands and valleys, is 11.5 mₑ. At the edge's own wavevector, the next band lies 0.26 eV lower. Among the states within 0.1 eV of the edge, that vertical distance falls to about 0.12 eV.", "HSE06 puts the valence top at zone-boundary point k = (0.5, 0.5, 0), so the holes' masses may differ from these.", "The remaining notes are on the crystal's structure and ground state.", "Its volume ends 8% smaller than in the measured structure from which it began. The calculation leaves out thermal and zero-point expansion.", "Another structure of this formula, a measured one (COD 2022053) in space group C2/m, made of separate C₆H₈O₂ molecules, lies 50 meV per atom below the crystal."], "on_the_method": {"known_error": "We have no test on crystals of molecules or on bands as narrow as its holes', whose masses depend strongly on the functional, and whose real carriers often hop as small polarons."}}, "run_times": {"this_property": ["r²SCAN+rVV10 single point with band energies, 6 runs (32 atoms, 48 k-points): from 5 s (bands at 1 k-point) to 29 s (bands at 320 k-points) on 16 vCPUs (AMD EPYC), summing to 84 s.", "BoltzTraP2, band interpolation and Boltzmann transport (32 atoms, 6 bands, 626 irreducible k-points): 10 s on 4 vCPUs (AMD EPYC).", "Together these used 23 vCPU-minutes."]}}